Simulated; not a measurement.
{"series": "dissociative adsorption, as the site changes (reaction: GaCl₃(g) → GaCl₂* + Cl*; crystal: Si; face: (001)-2×1; cover of the other sites: H; site's atoms: Si and Ge)", "what_changes": "the site", "about": "These values are gathered from the members' own records, and the series may have further members that aren't given here. A pair of members is compared in the methods that have both. The methods disagree on it if two put it in opposite orders, each by more than any stated margin, and it's otherwise too close to tell if one is within that margin. Signs are counted likewise. A percentage is null where the mean size is within the margin. Agreement between methods doesn't show that they're right.", "quantities": [{"quantity": "the largest rise on the whole way from the reactants to the products, any desorption included, in eV", "methods_and_checks": ["Plane-wave PAW DFT on slabs in the DFT code, with no zero-point terms. A learned potential proposed the structures, r²SCAN+rVV10 converged them, and any other method is a single point on those. This sort of step missed our check against measurements. Against 3 measured activation energies of hydrides' and HCl's sticking on Si(001) and Ge(001), with zero-point terms added and the lowest of our mechanisms for each, r²SCAN+rVV10 was off by 0.33 eV on average (98% of their mean size), and too low in each. On the same structures the error was 0.26 eV (77%) in HSE06-D3(BJ), 0.21 eV (62%) in rev-vdW-DF2, 0.19 eV (57%) in RPBE. An apparent activation energy of sticking is only a rough measure of the saddle's energy from the gas. RPBE has no dispersion term, so can put a state that dispersion binds, as it does a large adsorbed molecule, far too high. The methods' agreement is therefore also counted without it."], "members": [{"member": "at neighbouring atoms of two dimers in one row (bare Si and bare Ge)", "note": "No saddle was found. Its own record lists a doubt.", "r²SCAN+rVV10": 0.0}, {"member": "at the two atoms of one dimer (bare Si and bare Ge)", "note": "No saddle was found. Its own record lists a doubt.", "r²SCAN+rVV10": 0.0}]}, {"quantity": "the reaction energy, in eV", "methods_and_checks": ["Plane-wave PAW DFT on slabs in the DFT code, with no zero-point terms. A learned potential proposed the structures, r²SCAN+rVV10 converged them, and any other method is a single point on those. This sort of step missed our check against measurements. Against 3 measured activation energies of hydrides' and HCl's sticking on Si(001) and Ge(001), with zero-point terms added and the lowest of our mechanisms for each, r²SCAN+rVV10 was off by 0.33 eV on average (98% of their mean size), and too low in each. On the same structures the error was 0.26 eV (77%) in HSE06-D3(BJ), 0.21 eV (62%) in rev-vdW-DF2, 0.19 eV (57%) in RPBE. An apparent activation energy of sticking is only a rough measure of the saddle's energy from the gas. RPBE has no dispersion term, so can put a state that dispersion binds, as it does a large adsorbed molecule, far too high. The methods' agreement is therefore also counted without it."], "members": [{"member": "at neighbouring atoms of two dimers in one row (bare Si and bare Ge)", "note": "Its own record lists a doubt.", "r²SCAN+rVV10": -2.85, "HSE06-D3(BJ)": -3.05, "rev-vdW-DF2": -2.81, "RPBE": -2.08}, {"member": "at the two atoms of one dimer (bare Si and bare Ge)", "note": "Its own record lists a doubt.", "r²SCAN+rVV10": -2.63, "HSE06-D3(BJ)": -2.77, "rev-vdW-DF2": -2.39, "RPBE": -1.7, "ωB97M-V": -2.77}], "agreement": {"margin": 0.03, "all methods but RPBE": {"on_each_member's_sign": {"agree": 2, "disagree": 0}, "on_each_pair's_order": {"agree": 1, "disagree": 0}}, "all methods": {"on_each_member's_sign": {"agree": 2, "disagree": 0}, "on_each_pair's_order": {"agree": 1, "disagree": 0}}, "HSE06-D3(BJ) against r²SCAN+rVV10": {"on_each_member's_sign": {"agree": 2, "disagree": 0}, "on_each_pair's_order": {"agree": 1, "disagree": 0}, "mean_difference": -0.17, "mean_absolute_difference_as_percent_of_the_mean_size": 6.2, "mean_absolute_difference_in_changes_between_members_as_percent_of_their_mean_size": 27.3}, "rev-vdW-DF2 against r²SCAN+rVV10": {"on_each_member's_sign": {"agree": 2, "disagree": 0}, "on_each_pair's_order": {"agree": 1, "disagree": 0}, "mean_difference": 0.14, "mean_absolute_difference_as_percent_of_the_mean_size": 5.1, "mean_absolute_difference_in_changes_between_members_as_percent_of_their_mean_size": 90.9}, "RPBE against r²SCAN+rVV10": {"on_each_member's_sign": {"agree": 2, "disagree": 0}, "on_each_pair's_order": {"agree": 1, "disagree": 0}, "mean_difference": 0.85, "mean_absolute_difference_as_percent_of_the_mean_size": 31.0, "mean_absolute_difference_in_changes_between_members_as_percent_of_their_mean_size": 72.7}}}]}